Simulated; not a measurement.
{"formula": "FeC6O4Cl2·3H2O", "space_group": "C2/c", "property": "orbital make-up of the electronic states", "method": {"name": "r²SCAN+U+rVV10 (U = 2.5 eV on Fe), with Löwdin's projections of the states", "program": "our DFT code", "known_error": "In our tests on eleven compounds of Cr to Ni, VASP's U, which acts on other orbitals than our DFT code's, gave the d states 1 to 9 points more of the valence edge, in one made the lowest empty state another band's, and moved the d states' centre up by up to 0.4 eV and the anion's p down by up to 0.6 in the five where those were compared, while another choice of orbitals often changes a share by 10 to 60% of itself."}, "notes": ["Our DFT code projects the states on free atoms' orbitals, made orthogonal by Löwdin's method, and our own script averages over energy, so counts and shares are approximate.", "A shell's centre is the mean energy of the middle 80% of its filled states, over all its element's atoms, and its marks are the means around their 10% and 90% points. Its count includes its share of the bonds, so a formally empty shell has one too.", "Energies are from the valence-band top, and states are counted down to −12 eV. A shell may have gaps between its marks, so its centre is a mean and needn't be a level. Weight in a distant band can pull a mark far out, and the centre too.", "The U lowers the filled states of the shell that it acts on and raises the empty ones, so these figures depend on its size.", "The shares of the highest filled and the lowest empty state are means over any states that are degenerate with them. Those within 0.3 eV can differ, since a flatter band nearby can outweigh that state.", "The rest of the states lies in shells that aren't named, such as most elements' outer s, or in no orbital, as between the atoms. Most metals' empty p shells aren't projected on, so their neighbours' counts and shares take in part of that weight.", "The remaining notes are on the crystal's structure and ground state.", "In our tests on oxides, the gap in r²SCAN with a U missed measured ones by 0.5 eV on average, and was about as often too wide as too narrow.", "r²SCAN+U+rVV10 can choose the wrong magnetic order, or give one to a crystal that really has none."], "caution": "Some of these results are doubtful; see the notes after them.", "values": {"filled_shells": {"Fe 3d": {"electrons_per_atom": 6.1, "centre_eV": -3.49, "lower_mark_eV": -6.5, "upper_mark_eV": -0.4}, "H 1s": {"electrons_per_atom": 0.4, "centre_eV": -8.87, "lower_mark_eV": -9.8, "upper_mark_eV": -5.6}, "C 2p": {"electrons_per_atom": 2.2, "centre_eV": -6.57, "lower_mark_eV": -10.6, "upper_mark_eV": -1.6}, "O 2p": {"electrons_per_atom": 4.8, "centre_eV": -5.35, "lower_mark_eV": -9.2, "upper_mark_eV": -2.4}, "Cl 3p": {"electrons_per_atom": 5.0, "centre_eV": -4.18, "lower_mark_eV": -7.3, "upper_mark_eV": -2.1}}, "shares_within_0.3_eV_of_the_valence_band_top_percent": {"Fe 3d": 81, "C 2p": 9, "O 2p": 7, "Cl 3p": 1, "the rest": 1}, "shares_within_0.3_eV_of_the_conduction_band_bottom_percent": {"C 2p": 50, "O 2p": 42, "Fe 3d": 4, "Cl 3p": 1, "the rest": 3}, "shares_of_the_highest_filled_state_percent": {"Fe 3d": 90, "O 2p": 5, "C 2p": 3, "Cl 3p": 1, "H 1s": 1, "the rest": 1}, "shares_of_the_lowest_empty_state_percent": {"C 2p": 45, "O 2p": 38, "Fe 3d": 14, "Cl 3p": 1, "the rest": 3}, "other_spins_edge_below_the_valence_band_top_eV": 0.61, "other_spins_edge_above_the_conduction_band_bottom_eV": 0.06, "top_and_bottom_have_opposite_spins": false}, "structure": {"cell": {"a": 4.81, "b": 14.031, "c": 13.687, "beta": 93.44}, "sites": [["Fe", "4e", 0, 0.1142, 0.25], ["H", "8f", 0.1235, 0.1972, 0.7911], ["H", "8f", 0.1082, 0.4823, 0.8459], ["H", "8f", 0.183, 0.0608, 0.6974], ["C", "8f", 0.0337, 0.3212, 0.4826], ["C", "8f", 0.0581, 0.2459, 0.4167], ["C", "8f", 0.2046, 0.3251, 0.5683], ["O", "4e", 0, 0.8436, 0.25], ["O", "8f", 0.1064, 0.2298, 0.1565], ["O", "8f", 0.1797, 0.3831, 0.6378], ["O", "8f", 0.2138, 0.0064, 0.1818], ["Cl", "8f", 0.2271, 0.4042, 0.0395]], "relaxed_in": "r²SCAN+U+rVV10 (U = 2.5 eV on Fe)", "starting_structure": "a measured one from the Crystallography Open Database"}, "ground_state": {"method": "r²SCAN+U+rVV10", "program": "our DFT code", "energy_above_hull_meV_per_atom": 200, "magnetic_order": "ferromagnetic", "kind_of_order_is_decided_in_this_method": false}, "notes_on_the_results": {"notes": ["What a shell has below the lowest energy that is counted, as in the 2s bands of N, O and F, is left out, so its count can be short. That limit may run through a band here, so the marks and centres of C 2p may depend on it.", "The remaining notes are on the crystal's structure and ground state.", "Its volume ends 6% smaller than in the measured structure from which it began. The calculation leaves out thermal and zero-point expansion.", "The magnetic order is undecided, since the lowest states are too close to rank with confidence.", "The electrons with a U may settle in several states, and this is the lowest that a search found in this cell."]}, "run_times": {"this_property": ["Our DFT code, r²SCAN+U+rVV10 single point with density of states (44 atoms, 147 k-points, 576-point k-mesh for the density of states, spin-polarised): 9.2 min on 16 vCPUs (AMD EPYC)."]}}